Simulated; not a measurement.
{"fragment": "SiCl3", "formula": "SiCl3", "face": "PtSi(011)", "about": "Part of a network of reactions for the thermal atomic layer deposition of PtSi on itself. The slab was cut from the crystal at rev-vdW-DF2's lattice (a = 5.657, b = 3.626, c = 5.967 Å), and is 8.2 Å thick, with its lowest 50% of atoms held and Si outermost. In rev-vdW-DF2 it had the lowest surface energy of 37 endings of 9 low-index faces that aren't polar, each in its smallest cell, at chemical potentials midway between those of the film's equilibria with its two neighbouring solids. In rev-vdW-DF2's tests of this slab with Cl, CO and an adatom, a finer k-mesh than the energies' moved an energy of adsorption by up to 0.02 eV (1.4%), and more held layers by 0.11 eV (9.7%), where the percentages are of those energies' mean size.", "method": "Plane-wave PAW DFT. rev-vdW-DF2 made the structures and vibrations, from starts that learned potentials proposed, and r²SCAN+rVV10, optB88-vdW and RPBE are single points on those structures. optB88-vdW is close kin to rev-vdW-DF2, so their agreement shows little, and RPBE has no dispersion, so it binds large fragments too weakly. A star marks what is adsorbed. Each fragment is alone in its cell on a clean face, where a film that grows is crowded and rough. Energies are electronic, with no zero-point energy unless they say so. The slab is Pt48Si48, with its lowest 48 atoms held, in a cell of 1.58 nm² by 25 Å, with a dipole correction. Its k-mesh is 2×2 shifted for structures and 2×2 shifted for energies, which are extrapolated from a Gaussian smearing of 0.2 eV. Each energy had a search for lower electronic states. rev-vdW-DF2's also tested for a magnet, and the other methods have spin only where it found one. Free molecules and solids were relaxed in rev-vdW-DF2 too, in cells and meshes of their own, and each method has one cutoff for them and the slab. Atoms count as bonded within 1.22 times the sum of their covalent radii plus 0.1 Å, and hollows of different stacking aren't told apart. Wavenumbers are with the slab held still, so by the reduced mass the stretch of a bond to one of its atoms is too low, by up to about half where that atom is much the lighter.", "search": "The learned potential PET-MAD relaxed 112 starts, which were made by docking it at random sites. It then tried 64 changes to the lowest. Another learned potential relaxed 144 more starts. DFT relaxed 5 of the proposed structures.", "known_errors": ["Against 9 binding energies of H, O and small molecules on Ru, Rh and Ir, derived from measurements, the mean absolute error was 0.33 eV (29% of the mean size) in rev-vdW-DF2, 0.49 (43%) in r²SCAN+rVV10, 0.33 (29%) in optB88-vdW and 0.29 (25%) in RPBE. In rev-vdW-DF2, all of them were too strong. RPBE's error is mostly that of NH₃ and two alkanes, which it binds too weakly or not at all. In rev-vdW-DF2, 7 differences between them of over 0.2 eV (0.61 on average) were 25% off, and 100% had the right sign. So rev-vdW-DF2 missed our pass mark (0.2 eV and 25%, with differences under 50% off and 85% right in sign). Trends between faces are barely tested. No measured case had a halogen, a precursor or a large ligand, or was on Mo or a compound.", "A random 75 early fragments were searched again, about three times as hard and from another seed. In rev-vdW-DF2 that found a state over 0.1 eV lower (3% of a mean formation energy) in 6 of them, by at most 0.8 eV. The larger ones among them had had about 50 to 65 starts on PET-MAD, where later ones have 112."], "first_starts_that_became_something_else_on_PET-MAD": {"SiCl2* + Cl*": 14, "SiCl* + 2 Cl*": 1}, "formation_energy_eV": {"reaction": "3 HCl(g) + SiH4(g) → SiCl3* + 3.5 H2(g)", "rev-vdW-DF2": -3.49, "r²SCAN+rVV10": -3.76, "optB88-vdW": -3.63, "RPBE": -2.57, "range": "1.19 eV, 35% of their mean size (0.27 eV without RPBE)", "signs": "agree"}, "in_rev-vdW-DF2": {"bonded": "Si to 1 Si", "bonds_to_the_slab_Å": {"Si2–Si(s)": [2.35]}, "own_bonds_Å": {"Cl1–Si2": 2.06, "Si2–Cl3": 2.06, "Si2–Cl4": 2.06}, "bader_charge_e": -0.19, "bader_charges_e": {"Cl1": -0.73, "Si2": 2.0, "Cl3": -0.73, "Cl4": -0.73}, "work_function_eV": {"clean": 5.07, "with_it": 5.23}, "largest_move_of_a_slab_atom_Å": 0.08, "wavenumbers_cm-1": "10 28 31 94 99 108 172 173 284 483 543 544", "poses_and_their_eV_above_it_on_the_structures_mesh": [["Si to 1 Si", 0.0], ["Cl to 1 Si; Si to 1 Pt", 0.33]], "structure_Å": "Cl1 0.00 0.00 3.10; Si2 -1.37 -1.26 2.21; Cl3 -1.25 -3.09 3.15; Cl4 -3.25 -0.49 2.56; Si(s) -0.91 -1.51 -0.08"}, "run_times": ["a search for a fragment's poses with the learned potential PET-MAD (100 atoms): 474 s on 16 vCPUs (Intel Xeon).", "relaxations with a learned potential, and not DFT (100 atoms): 19 s on one shared H100.", "rev-vdW-DF2 relaxation of a slab, 6 runs (96 to 100 atoms): 43 to 530 s each on 16 vCPUs (AMD EPYC, Intel Xeon).", "rev-vdW-DF2 single point on a slab, with a search for lower electronic states, 3 runs (96 to 100 atoms): 25 to 322 s each on 16 vCPUs (AMD EPYC).", "r²SCAN+rVV10 single point on a slab, with a search for lower electronic states, 2 runs (96 to 100 atoms): 137 to 140 s each on 16 vCPUs (AMD EPYC).", "optB88-vdW single point on a slab, with a search for lower electronic states, 2 runs (96 to 100 atoms): 37 to 42 s each on 16 vCPUs (AMD EPYC).", "RPBE single point on a slab, with a search for lower electronic states, 2 runs (96 to 100 atoms): 25 to 26 s each on 16 vCPUs (AMD EPYC).", "rev-vdW-DF2 force constants of an adsorbate by finite differences in the DFT code (100 atoms): 490 s on 16 vCPUs (AMD EPYC)."]}